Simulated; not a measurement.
{"formula": "Sr5Ca5Mg2", "space_group": "C2/m", "property": "electric field gradients and quadrupole couplings", "method": {"name": "r²SCAN", "program": "dft", "known_error": "In our tests on 74 crystals, 83 quadrupole couplings of various elements lay typically 10% from the measured ones, and within 25% four times in five, though small ones can be far off."}, "notes": ["The gradients are for atoms at rest. Vzz is the tensor's principal value of largest size. A coupling is the size of eQVzz/h, for the isotope's tabulated quadrupole moment Q (Stone, IAEA, INDC(NDS)-0833, 2021). A site's number counts its element's sites in the structure's order."], "structure": {"cell": {"a": 17.733, "b": 5.952, "c": 11.7, "beta": 120.5}, "sites": [["Sr", "2a", 0, 0, 0], ["Sr", "4i", 0.1074, 0, 0.7901], ["Sr", "4i", 0.1647, 0, 0.4935], ["Ca", "2d", 0, 0.5, 0.5], ["Ca", "4i", 0.2457, 0, 0.21], ["Ca", "4i", 0.424, 0, 0.7725], ["Mg", "4i", 0.3478, 0, 0.9958]], "relaxed_in": "r²SCAN", "starting_structure": "a calculated one from the Alexandria database"}, "values": {"sites": {"Sr1": {"Vzz_1e21_V_per_m2": 1.84, "asymmetry": 0.74, "isotope": "87Sr", "quadrupole_coupling_size_MHz": 13.5, "highest_NQR_line_MHz": 2.15}, "Sr2": {"Vzz_1e21_V_per_m2": 2.88, "asymmetry": 0.09, "isotope": "87Sr", "quadrupole_coupling_size_MHz": 21.3, "highest_NQR_line_MHz": 3.54}, "Sr3": {"Vzz_1e21_V_per_m2": -1.43, "asymmetry": 0.69, "isotope": "87Sr", "quadrupole_coupling_size_MHz": 10.6, "highest_NQR_line_MHz": 1.69}, "Ca1": {"Vzz_1e21_V_per_m2": -0.8, "asymmetry": 0.25, "isotope": "43Ca", "quadrupole_coupling_size_MHz": 0.785, "highest_NQR_line_MHz": 0.167}, "Ca2": {"Vzz_1e21_V_per_m2": 0.72, "asymmetry": 0.33, "isotope": "43Ca", "quadrupole_coupling_size_MHz": 0.712, "highest_NQR_line_MHz": 0.151}, "Ca3": {"Vzz_1e21_V_per_m2": 0.89, "asymmetry": 0.56, "isotope": "43Ca", "quadrupole_coupling_size_MHz": 0.88, "highest_NQR_line_MHz": 0.182}, "Mg": {"Vzz_1e21_V_per_m2": -0.54, "asymmetry": 0.13, "Vzz_axis": "along b", "isotope": "25Mg", "quadrupole_coupling_size_MHz": 2.58, "highest_NQR_line_MHz": 0.771}}}, "ground_state": {"method": "r²SCAN", "program": "dft", "energy_above_hull_meV_per_atom": 65, "magnetic_order": "none"}, "notes_on_the_results": {"notes": ["At Sr1, Sr2, Sr3, Ca1, Ca2 and Ca3, a coarser mesh of k-points may change the gradient by up to a quarter, or by 0.04 × 10²¹ V/m² where it is small."]}, "run_times": {"this_property": ["r²SCAN single point with electric field gradients, 2 runs (12 atoms): 9 s (200 k-points) and 26 s (384 k-points) on 16 vCPUs."]}}